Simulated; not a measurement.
{"formula": "NbV2Al", "space_group": "P4/mmm", "property": "relaxed structure and formation energy", "method": {"name": "r²SCAN", "program": "dft", "known_error": "On magnetic metals in our tests, it missed measured formation enthalpies by 0.08 eV per atom and volumes by 2% on average. Its competing phases and elements may have used any of our builds. Put on one zero, their energies agreed within 0.13 meV per atom in nine of ten, but about one magnetic run in fifty ended in another state."}, "notes": ["A learned potential took the relaxation's first steps, and DFT finished it. No distortion of lower symmetry was looked for, except any that an order of spins or orbitals brings, so the crystal may be unstable against one.", "The hull is built from a list of measured and predicted phases of these elements, in the same method. Most of those were relaxed by a learned potential and then loosely by DFT, which in a few left the potential's cell as it was.", "In our tests the cohesive energies of 22 transition metals missed by 0.4 eV per atom on average, and a compound carries its elements' errors in proportion.", "The states at the Fermi level are averaged over about 0.1 eV.", "The formation energy is relative to bcc Nb, bcc V and fcc Al.", "r²SCAN can give a metal moments that are too large, or that the real one lacks, and can choose the wrong order.", "r²SCAN's large moments on V made several metals' volumes over 5% too large in our tests."], "values": {"formation_energy_eV_per_atom": -0.199, "energy_above_hull_meV_per_atom": 136, "cohesive_energy_eV_per_atom": 5.04, "band_gap_eV": 0.0, "states_at_fermi_level_per_eV_per_atom": 0.48, "unenhanced_sommerfeld_coefficient_mJ_per_K2_per_mol_of_atoms": 1.13, "density_g_per_cm3": 5.88, "volume_Å3_per_atom": 15.66, "magnetic_order": "antiferromagnetic", "kind_of_order_is_decided_in_this_method": true, "net_moment_μB_per_formula_unit": 0.0, "dimensions_of_bonding": 3, "is_polar": false, "nearest_neighbours_Å": {"Nb–V": 2.71, "V–Al": 2.75}, "neighbours": {"Nb": "8 V at 2.71 Å, 2 Al at 3.04 Å and 4 Nb at 3.21 Å", "V": "4 Nb at 2.71 Å, 4 Al at 2.75 Å and 6 V (1 at 2.98, 1 at 3.11 and 4 at 3.21 Å)", "Al": "8 V at 2.75 Å, 2 Nb at 3.04 Å and 4 Al at 3.21 Å"}, "lowest_mixture_of_other_formulas": [{"formula": "V3Al", "space_group": "Fm-3m", "share_of_atoms": 0.571, "formation_energy_eV_per_atom": -0.278, "structure_is_from": "our own calculations"}, {"formula": "Nb2Al", "space_group": "P4_2/mnm", "share_of_atoms": 0.321, "formation_energy_eV_per_atom": -0.349, "structure_is_from": "the Materials Project"}, {"formula": "NbV2", "space_group": "P6_3/mmc", "share_of_atoms": 0.107, "formation_energy_eV_per_atom": -0.063, "structure_is_by_analogy": true}], "energy_above_that_mixture_meV_per_atom": 79}, "structure": {"cell": {"a": 3.208, "c": 6.088}, "sites": [["Nb", "1a", 0, 0, 0], ["V", "2h", 0.5, 0.5, 0.2446], ["Al", "1b", 0, 0, 0.5]], "relaxed_in": "r²SCAN", "before_relaxation": {"source": "a calculated one from the Alexandria database", "space_group": "P4/mmm", "cell": {"a": 3.227, "c": 5.876}, "sites": [["Nb", "1a", 0, 0, 0], ["V", "2h", 0.5, 0.5, 0.2471], ["Al", "1b", 0, 0, 0.5]]}}, "notes_on_the_results": {"notes": ["The crystal lies 136 meV per atom above another structure of this formula, one built by analogy with a form of Mn₂NbAl, in space group Fm-3m. That structure has a formation energy of −0.335 eV per atom and 15.5 Å³ per atom, and is listed with 4 atoms in its primitive cell. On its own mesh of k-points, that structure's gap is 0.8 eV in r²SCAN (a full calculation may find another magnetic order, and a gap that differs by about 1 eV)."]}, "run_times": {"relaxation_and_ground_state": ["The learned potential PET-OMat, first guess at the structure, which DFT may not use (4 atoms): 7 s on 4 vCPUs (Intel Xeon).", "r²SCAN single point, 30 runs: from 8 s (4 atoms, 150 k-points, spin-polarised) to 84 s (8 atoms, 360 k-points, spin-polarised, light settings) on 4 vCPUs (Intel Xeon), summing to 13 min.", "r²SCAN relaxation, 2 runs (4 atoms, 5 steps): 12 s (576 k-points) and 30 s (640 k-points, spin-polarised) on 4 vCPUs (Intel Xeon).", "r²SCAN relaxation, 3 runs (spin-polarised, 6 steps): from 20 s (8 atoms, 320 k-points) to 27 s (4 atoms, 3,468 k-points) on 16 vCPUs (Intel Xeon), summing to 71 s.", "r²SCAN single point with band energies (8 atoms, 720 k-points, bands at 165 k-points, spin-polarised): 13 s on 16 vCPUs (Intel Xeon).", "Together these used 77 vCPU-minutes."]}}